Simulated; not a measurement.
{"formula": "Rb4Au3Cd", "space_group": "Pmm2", "property": "relaxed structure and formation energy", "method": {"name": "r²SCAN", "program": "our DFT code", "known_error": "On alloys and other crystals with few anions or none in our tests, it missed measured formation enthalpies by 0.05 eV per atom and volumes by 1.5% on average. Its competing phases and elements may have used any of our builds. Put on one zero, their energies agreed within 0.13 meV per atom in nine of ten, but about one magnetic run in fifty ended in another state."}, "notes": ["A learned potential took the relaxation's first steps, and DFT finished it. No distortion of lower symmetry was looked for, except any that an order of spins or orbitals brings, so the crystal may be unstable against one.", "The values with spin–orbit coupling rest on a further run, with no atom moved. All the others leave it out. In our tests on six compounds, our DFT code and VASP differed by 0.01 eV per atom on average in the coupling's effect on the formation energy.", "The hull is built from a list of measured and predicted phases of these elements, in the same method. Most of those were relaxed by a learned potential and then loosely by DFT, which in a few left the potential's cell as it was.", "In our tests the cohesive energies of 22 transition metals missed by 0.4 eV per atom on average, and a compound carries its elements' errors in proportion.", "The states at the Fermi level are averaged over about 0.1 eV.", "A label such as Rb1 counts that element's sites, in the structure's order.", "The formation energy is relative to bcc Rb, fcc Au and hcp Cd.", "Our list of phases has no other structure of this formula, so none was compared."], "values": {"formation_energy_eV_per_atom": -0.265, "energy_above_hull_meV_per_atom": 7, "cohesive_energy_eV_per_atom": 2.06, "band_gap_eV": 0.0, "states_at_fermi_level_per_eV_per_atom": 0.3, "unenhanced_sommerfeld_coefficient_mJ_per_K2_per_mol_of_atoms": 0.7, "density_g_per_cm3": 5.67, "volume_Å3_per_atom": 38.27, "magnetic_order": "none", "formation_energy_with_spin_orbit_eV_per_atom": -0.238, "band_gap_with_spin_orbit_eV": 0.0, "states_at_fermi_level_with_spin_orbit_per_eV_per_atom": 0.31, "dimensions_of_bonding": 3, "is_polar": true, "nearest_neighbours_Å": {"Au–Cd": 2.79, "Au–Au": 2.92, "Rb–Au": 3.47}, "neighbours": {"Rb1": "3 Au at 3.64 Å, 4 Cd at 3.71 Å and 4 Rb at 4.46 Å", "Rb2": "7 Au (2 at 3.52, 4 at 3.59 and 1 at 3.90 Å) and 6 Rb (2 at 4.14 and 4 at 4.33 Å)", "Rb3": "5 Au (1 at 3.51 and 4 at 3.70 Å), 2 Cd at 3.63 Å and 4 Rb at 4.33 Å", "Rb4": "6 Au (2 at 3.47 and 4 at 3.57 Å), 1 Cd at 4.11 Å and 6 Rb (2 at 4.14 and 4 at 4.46 Å)", "Au1 and Au3": "2 Au at 2.92 Å (113° apart) and 7 Rb at 3.47 to 3.64 Å", "Au2": "2 Cd at 2.79 Å (121° apart) and 7 Rb (2 at 3.64, 4 at 3.70 and 1 at 3.90 Å)", "Cd": "2 Au at 2.79 Å (121° apart) and 7 Rb (2 at 3.63, 4 at 3.71 and 1 at 4.11 Å)"}, "lowest_mixture_of_other_formulas": [{"formula": "Rb2Au2Cd", "space_group": "Cc", "share_of_atoms": 0.625, "formation_energy_eV_per_atom": -0.3, "structure_is_from": "our own calculations"}, {"formula": "Rb5Au3", "space_group": "P4/ncc", "share_of_atoms": 0.333, "formation_energy_eV_per_atom": -0.255, "structure_is_from": "Alexandria"}, {"formula": "Rb", "share_of_atoms": 0.042}], "energy_above_that_mixture_meV_per_atom": 7}, "structure": {"cell": {"a": 4.872, "b": 4.937, "c": 12.728}, "sites": [["Rb", "1a", 0, 0, 0], ["Rb", "1b", 0, 0.5, 0.4832], ["Rb", "1c", 0.5, 0, 0.6875], ["Rb", "1d", 0.5, 0.5, 0.22], ["Au", "1a", 0, 0, 0.2856], ["Au", "1b", 0, 0.5, 0.7894], ["Au", "1c", 0.5, 0, 0.4114], ["Cd", "1d", 0.5, 0.5, 0.8968]], "relaxed_in": "r²SCAN", "before_relaxation": {"source": "a calculated one from the Alexandria database", "space_group": "Pmm2", "cell": {"a": 4.958, "b": 4.992, "c": 12.837}, "sites": [["Rb", "1a", 0, 0, 0], ["Rb", "1b", 0, 0.5, 0.4842], ["Rb", "1c", 0.5, 0, 0.6903], ["Rb", "1d", 0.5, 0.5, 0.2204], ["Au", "1a", 0, 0, 0.2844], ["Au", "1b", 0, 0.5, 0.7892], ["Au", "1c", 0.5, 0, 0.4144], ["Cd", "1d", 0.5, 0.5, 0.9012]]}}, "notes_on_the_results": {"notes": ["The relaxed crystal is itself among the listed phases, one from Alexandria.", "No lower state came from starting with parallel spins."]}, "run_times": {"relaxation_and_ground_state": ["The learned potential PET-MAD, first guess at the structure, which DFT may not use (8 atoms): 13 s on 4 vCPUs (Intel Xeon).", "Our DFT code, r²SCAN single point, 4 runs (8 atoms): from 17 s (100 k-points, light settings) to 31 s (100 k-points, spin-polarised, light settings) on 4 vCPUs (Intel Xeon), summing to 92 s.", "Our DFT code, r²SCAN relaxation, 2 runs (8 atoms, 5 steps): 23 s (128 k-points) and 50 s (288 k-points) on 16 vCPUs (Intel Xeon).", "Our DFT code, r²SCAN single point with band energies (8 atoms, 168 k-points, bands at 156 k-points): 28 s on 16 vCPUs (Intel Xeon).", "Our DFT code, r²SCAN single point with density of states (8 atoms, 72 k-points, 576-point k-mesh for the density of states): 20 s on 16 vCPUs (Intel Xeon).", "Our DFT code, r²SCAN+SOC single point with density of states (8 atoms, 72 k-points, 576-point k-mesh for the density of states): 48 s on 16 vCPUs (Intel Xeon).", "Together these used 52 vCPU-minutes."]}}